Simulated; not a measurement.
{"formula": "CaLaAu2Zn2", "space_group": "P-3m1", "property": "relaxed structure and formation energy", "method": {"name": "r²SCAN", "program": "our DFT code", "known_error": "On alloys and other crystals with few anions or none in our tests, it missed measured formation enthalpies by 0.05 eV per atom and volumes by 1.5% on average. Its competing phases and elements may have used any of our builds. Put on one zero, their energies agreed within 0.13 meV per atom in nine of ten, but about one magnetic run in fifty ended in another state."}, "notes": ["A learned potential took the relaxation's first steps, and DFT finished it. No distortion of lower symmetry was looked for, except any that an order of spins or orbitals brings, so the crystal may be unstable against one.", "The values with spin–orbit coupling rest on a further run, with no atom moved. All the others leave it out. In our tests on six compounds, our DFT code and VASP differed by 0.01 eV per atom on average in the coupling's effect on the formation energy.", "The hull is built from a list of measured and predicted phases of these elements, in the same method. Most of those were relaxed by a learned potential and then loosely by DFT, which in a few left the potential's cell as it was.", "In our tests the cohesive energies of 22 transition metals missed by 0.4 eV per atom on average, and a compound carries its elements' errors in proportion.", "The states at the Fermi level are averaged over about 0.1 eV.", "Our list of phases has no other structure of this formula, so none was compared."], "structure": {"cell": {"a": 4.547, "c": 7.589}, "sites": [["Ca", "1a", 0, 0, 0], ["La", "1b", 0, 0, 0.5], ["Au", "2d", "1/3", "2/3", 0.2422], ["Zn", "2d", "1/3", "2/3", 0.764]], "relaxed_in": "r²SCAN", "before_relaxation": {"source": "a calculated one from the Alexandria database", "space_group": "P-3m1", "cell": {"a": 4.612, "c": 7.513}, "sites": [["Ca", "1a", 0, 0, 0], ["La", "1b", 0, 0, 0.5], ["Au", "2d", "1/3", "2/3", 0.2447], ["Zn", "2d", "1/3", "2/3", 0.761]]}}, "values": {"formation_energy_eV_per_atom": -0.674, "energy_above_hull_meV_per_atom": 18, "cohesive_energy_eV_per_atom": 3.31, "band_gap_eV": 0.0, "states_at_fermi_level_per_eV_per_atom": 0.61, "unenhanced_sommerfeld_coefficient_mJ_per_K2_per_mol_of_atoms": 1.44, "density_g_per_cm3": 8.6, "volume_Å3_per_atom": 22.65, "magnetic_order": "none", "formation_energy_with_spin_orbit_eV_per_atom": -0.695, "band_gap_with_spin_orbit_eV": 0.0, "states_at_fermi_level_with_spin_orbit_per_eV_per_atom": 0.6, "dimensions_of_bonding": 3, "is_polar": false, "nearest_neighbours_Å": {"Au–Zn": 2.63, "Ca–Zn": 3.18, "La–Au": 3.27}, "neighbours": {"Ca": "6 Zn at 3.18 Å, 6 Au at 3.20 Å and 2 La at 3.79 Å", "La": "6 Au at 3.27 Å, 6 Zn at 3.30 Å and 2 Ca at 3.79 Å", "Au": "3 Zn at 2.63 Å, 3 Ca at 3.20 Å and 3 La at 3.27 Å", "Zn": "3 Au at 2.63 Å, 3 Ca at 3.18 Å and 3 La at 3.30 Å"}, "lowest_mixture_of_other_formulas": [{"formula": "CaAuZn", "space_group": "Pnma", "share_of_atoms": 0.5, "formation_energy_eV_per_atom": -0.66, "structure_is_by_analogy": true}, {"formula": "LaAuZn", "space_group": "Pnma", "share_of_atoms": 0.5, "formation_energy_eV_per_atom": -0.725, "structure_is_by_analogy": true}], "energy_above_that_mixture_meV_per_atom": 18}, "notes_on_the_results": {"notes": ["The formation energy is relative to fcc Ca, double hcp La, fcc Au and hcp Zn.", "No lower state came from starting with parallel spins."]}, "run_times": {"relaxation_and_ground_state": ["The learned potential PET-MAD, first guess at the structure, which DFT may not use (6 atoms): 15 s on 4 vCPUs (AMD EPYC).", "Our DFT code, r²SCAN single point, 5 runs (6 atoms): from 7 s (75 k-points, spin-polarised) to 15 s (847 k-points) on 4 vCPUs (AMD EPYC), summing to 52 s.", "Our DFT code, r²SCAN relaxation (6 atoms, 320 k-points, 6 steps): 17 s on 4 vCPUs (AMD EPYC).", "Our DFT code, r²SCAN relaxation (6 atoms, 847 k-points, 5 steps): 11 s on 16 vCPUs (AMD EPYC).", "Our DFT code, r²SCAN single point with band energies (6 atoms, 450 k-points, bands at 202 k-points): 28 s on 4 vCPUs (AMD EPYC).", "Our DFT code, r²SCAN single point with density of states (6 atoms, 196 k-points, 1,568-point k-mesh for the density of states): 16 s on 4 vCPUs (AMD EPYC).", "Our DFT code, r²SCAN+SOC single point with density of states (6 atoms, 196 k-points, 1,568-point k-mesh for the density of states): 18 s on 16 vCPUs (AMD EPYC).", "Together these used 16 vCPU-minutes."]}}